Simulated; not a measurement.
{"formula": "CdAlSbTe", "space_group": "R3m", "property": "spin–orbit splittings at the band edges", "method": {"name": "r²SCAN with spin–orbit coupling", "program": "dft", "known_error": "In our tests on 11 semiconductors with no atom heavier than tellurium, r²SCAN's split-off energies were typically 5% under the measured ones (in Carrier and Wei, arXiv:cond-mat/0403409), while its gaps are usually too narrow, and its spin splittings have had only one test against measurement (Sakano et al., arXiv:1205.3005)."}, "notes": ["The bands, and so the gap, were made self-consistent with spin–orbit coupling, with no atom moved.", "The remaining notes are on the crystal's structure and ground state.", "The gap in r²SCAN+rVV10 is typically 20 to 30% too narrow, by our tests.", "With spin–orbit coupling a gap in r²SCAN+rVV10 is usually too narrow, so it needn't be nearer the real one than the gap without."], "structure": {"cell": {"a": 4.446, "c": 22.143}, "sites": [["Cd", "3a", 0, 0, 0], ["Al", "3a", 0, 0, 0.4946], ["Sb", "3a", 0, 0, 0.1251], ["Te", "3a", 0, 0, 0.6142]], "relaxed_in": "r²SCAN+rVV10", "starting_structure": "a calculated one from the Materials Project"}, "values": {"r²SCAN_gap_without_the_coupling_eV": 1.53, "r²SCAN_gap_with_the_coupling_eV": 1.29, "valence_top_at": "Γ", "conduction_bottom_at": "Γ", "valence_split_off_energy_eV": 0.73, "valence_spin_splitting_meV": 0, "valence_spin_splitting_coefficient_α_eV_Å": "under 0.05", "conduction_spin_splitting_meV": 0, "conduction_spin_splitting_coefficient_α_eV_Å": 0.16}, "ground_state": {"method": "r²SCAN+rVV10", "program": "dft", "energy_above_hull_meV_per_atom": 15, "magnetic_order": "none"}, "notes_on_the_results": {"notes": ["Without the coupling, the valence edge at Γ has three levels within 163 meV. With it, the second pair of levels there lies 109 meV lower than the first, and the third 794 meV lower. That fits one threefold level which the crystal field has split, with a split-off energy of 726 meV, though the levels' orbitals weren't examined.", "Without the coupling, the conduction edge isn't a threefold level that lies clear of the other bands, so it gets no split-off energy.", "Spins at the valence edge: the band's two branches lie within 1 meV of each other. Near Γ they have no splitting that is linear in k, or one with a coefficient under 0.05 eV Å.", "Spins at the conduction edge: the band's two branches lie within 1 meV of each other. Near Γ they part by 2αk, with a linear coefficient α of 0.16 eV Å across [0 0 1] and next to nothing along it. The spins circle round the point at right angles to k, in Rashba's pattern. Their component along any one axis makes up at most 50% of their squared length, with each direction of k weighted by its splitting squared."]}, "run_times": {"this_property": ["r²SCAN single point, 2 runs (4 atoms): 4 s (75 k-points) and 7 s (338 k-points) on 4 vCPUs (AMD EPYC).", "r²SCAN single point with band energies, 2 runs (4 atoms, 75 k-points): 4 s (bands at 3 k-points) and 9 s (bands at 68 k-points) on 4 vCPUs (AMD EPYC).", "r²SCAN+SOC single point with band energies (4 atoms, 75 k-points, with a search for the band edges): 18 s on 16 vCPUs (AMD EPYC).", "Together these used 6.4 vCPU-minutes."]}}